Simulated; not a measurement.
{"formula": "Y4NBr3Cl2", "space_group": "C2/m", "property": "electric field gradients and quadrupole couplings", "method": {"name": "r²SCAN+rVV10", "program": "dft", "known_error": "These runs use's own PAW data, which differ from the ground state's."}, "notes": ["The gradients are for atoms at rest. Vzz is the tensor's principal value of largest size. A coupling is the size of eQVzz/h, for the isotope's tabulated quadrupole moment Q (Stone, IAEA, INDC(NDS)-0833, 2021). A site's number counts its element's sites in the structure's order."], "caution": "Some of these results are doubtful; see the notes after them.", "values": {"sites": {"Y1": {"Vzz_1e21_V_per_m2": 1.94, "asymmetry": 0.67}, "Y2": {"Vzz_1e21_V_per_m2": 2.66, "asymmetry": 0.04}, "N": {"Vzz_1e21_V_per_m2": -1.35, "asymmetry": 0.6, "isotope": "14N", "quadrupole_coupling_size_MHz": 0.669, "highest_NQR_line_MHz": 0.602}, "Br1": {"Vzz_1e21_V_per_m2": -17.0, "asymmetry": 0.76, "isotope": "79Br", "quadrupole_coupling_size_MHz": 127, "highest_NQR_line_MHz": 69.3}, "Br2": {"Vzz_1e21_V_per_m2": 8.85, "asymmetry": 0.22, "isotope": "79Br", "quadrupole_coupling_size_MHz": 66.1, "highest_NQR_line_MHz": 33.3}, "Cl": {"Vzz_1e21_V_per_m2": -1.68, "asymmetry": 0.85, "Vzz_axis": "at 71° to its shortest bond (to Y)", "isotope": "35Cl", "quadrupole_coupling_size_MHz": 3.33, "highest_NQR_line_MHz": 1.85}}}, "structure": {"cell": {"a": 17.022, "b": 3.694, "c": 7.864, "beta": 103.8}, "sites": [["Y", "4i", 0.1412, 0, 0.0761], ["Y", "4i", 0.5006, 0, 0.2012], ["N", "2a", 0, 0, 0], ["Br", "2c", 0, 0, 0.5], ["Br", "4i", 0.3279, 0, 0.1844], ["Cl", "4i", 0.337, 0, 0.6624]], "relaxed_in": "r²SCAN+rVV10", "starting_structure": "a calculated one from the Open Quantum Materials Database"}, "ground_state": {"method": "r²SCAN+rVV10", "program": "dft", "energy_above_hull_meV_per_atom": 43, "magnetic_order": "none"}, "notes_on_the_results": {"notes": ["By Löwdin's projections in the DFT code, Cl's p orbital along the axis of Vzz holds 1.82 electrons, and the two across it 1.79 each on average. These counts move charge from anions to cations, so they compare only between sites with like neighbours, and to about 0.03 electron. In our tests an imbalance of under 0.2 electron followed the gradient poorly.", "At Y1, Y2, N, Br1 and Br2, a coarser mesh of k-points may change the gradient by up to a quarter, or by 0.04 × 10²¹ V/m² where it is small.", "Where the asymmetry is near 1, Vzz's sign and axis say little.", "The remaining notes are on the crystal's structure and ground state.", "The ground state's bands, in r²SCAN+rVV10, touch or overlap only slightly, and that functional can close a real gap."]}, "run_times": {"this_property": ["r²SCAN+rVV10 single point with electric field gradients (10 atoms, 1,728 k-points): 28 s on 16 vCPUs (Intel Xeon).", "r²SCAN+rVV10 single point with electric field gradients on a coarser k-mesh as a check (10 atoms, 864 k-points): 60 s on 4 vCPUs (Intel Xeon).", "r²SCAN+rVV10 single point (10 atoms, 392 k-points): 13 s on 16 vCPUs (Intel Xeon).", "Together these used 15 vCPU-minutes."]}}